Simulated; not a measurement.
{"formula": "Cu2HfSi", "space_group": "Cmcm", "property": "plasma frequency and Fermi velocity", "method": {"name": "r²SCAN", "program": "The DFT code and BoltzTraP2 26.3.1", "known_error": "In our tests on 28 metals, its plasma frequencies missed the measured ones by 13% in the median and were mostly too high, most of all in the magnets Fe and FeSn, at 1.7 and 2.6 times the measured."}, "notes": ["BoltzTraP2 interpolated the bands from 308 irreducible k-points. The sums over the Fermi surface are at 300 K, without spin–orbit coupling. The plasma frequency is Drude's, unscreened. All electrons are taken to have one mean free path λ, which isn't calculated. Correlations that make electrons heavier are left out."], "values": {"plasma_frequency_eV": 3.56, "rms_fermi_velocity_1e5_m_per_s": 4.76, "resistivity_times_mean_free_path_1e-16_ohm_m2": 19.9, "lowest_plasma_frequency_eV": 3.13, "highest_plasma_frequency_eV": 4.06, "resistivity_times_mean_free_path_along_best_axis_1e-16_ohm_m2": 16.0, "resistivity_times_mean_free_path_along_worst_axis_1e-16_ohm_m2": 23.1}, "structure": {"cell": {"a": 3.897, "b": 9.339, "c": 6.246}, "sites": [["Cu", "8f", 0, 0.1292, 0.0537], ["Hf", "4c", 0, 0.4186, 0.25], ["Si", "4c", 0, 0.7059, 0.25]], "relaxed_in": "r²SCAN", "starting_structure": "a calculated one from the Alexandria database"}, "ground_state": {"method": "r²SCAN", "program": "dft", "energy_above_hull_meV_per_atom": 76, "magnetic_order": "none"}, "notes_on_the_results": {"notes": ["The plasma frequency is 4.06 eV along a, 3.44 along c and 3.13 along b, with a root mean square of 3.56. On their own k-mesh, these sums have 0.31 states per eV and atom at the Fermi level.", "The resistivity times λ is 16.0 × 10⁻¹⁶ Ω m² along a, 22.2 along c and 23.1 along b, with a harmonic mean of 19.9."]}, "run_times": {"this_property": ["r²SCAN single point with band energies (8 atoms, 480 k-points, bands at 144 k-points): 27 s on 4 vCPUs (Intel Xeon).", "r²SCAN single point with band energies, 2 runs (8 atoms, 480 k-points): 15 s (bands at 308 k-points) and 30 s (bands at 320 k-points) on 16 vCPUs (Intel Xeon).", "BoltzTraP2, band interpolation and Boltzmann transport, 2 runs (8 atoms, 5 bands): 5 s (144 irreducible k-points) and 5 s (308 irreducible k-points) on 4 vCPUs (Intel Xeon).", "Together these used 14 vCPU-minutes."]}}